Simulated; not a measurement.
{"step": "Al(CH3)2Cl* → Al(CH3)2* + Cl*", "face": "η₂-CuAl(001)", "about": "Part of a network of reactions for the thermal atomic layer deposition of CuAl on itself. The slab was cut from the crystal at rev-vdW-DF2's lattice (a = 12.064, b = 4.085, c = 6.914 Å), and is 11.3 Å thick, with its lowest 70% of atoms held and Al and Cu outermost. That cell is monoclinic, with β = 124.9°. In rev-vdW-DF2 it had the lowest surface energy of 43 endings of 6 low-index faces that aren't polar, each in its smallest cell, at chemical potentials midway between those of the film's equilibria with its two neighbouring solids. In rev-vdW-DF2's tests of this slab with Cl, CO and an adatom, a finer k-mesh than the energies' moved an energy of adsorption by up to 0.02 eV (1.6%), a wider cell (where the site was the same) by 0.01 eV (1.1%), and more held layers by 0.05 eV (3.6%), where the percentages are of those energies' mean size. The film is taken to be this form of the crystal, though it may grow in another, or be amorphous.", "method": "Plane-wave PAW DFT in our DFT code. rev-vdW-DF2 made the structures and vibrations, from starts that learned potentials proposed, and r²SCAN+rVV10, optB88-vdW and RPBE are single points on those structures. optB88-vdW is close kin to rev-vdW-DF2, so their agreement shows little, and RPBE has no dispersion, so it binds large fragments too weakly. A star marks what is adsorbed. Each fragment is alone in its cell on a clean face, where a film that grows is crowded and rough. Energies are electronic, with no zero-point energy unless they say so. The slab is Al60Cu55, with its lowest 80 atoms held, in a cell of 1.23 nm² by 30 Å, with a dipole correction. Its k-mesh is 2×2 shifted for structures and 3×3 shifted for energies, which are extrapolated from a Gaussian smearing of 0.2 eV. Each energy had a search for lower electronic states. rev-vdW-DF2's also tested for a magnet, and the other methods have spin only where it found one. Wavenumbers are with the slab held still, so by the reduced mass the stretch of a bond to one of its atoms is too low, by up to about half where that atom is much the lighter. Reactants and products are each at their lowest found, and apart, from runs that aren't among those timed here. For a metal complex that any cycle doses, a whole silane, H2, O2, O3 and N2O, that is only among the forms in which it lands from the gas. Free molecules and solids were relaxed in rev-vdW-DF2 too, in cells and meshes of their own, and each method has one cutoff for them and the slab. Atoms count as bonded within 1.22 times the sum of their covalent radii plus 0.1 Å, and hollows of different stacking aren't told apart.", "search": "The learned potential PET-MAD began 18 scans and 40 guesses with the bonds half made, and refined the lowest, which it also tried at 24 other places. Another learned potential climbed from 32 copies of the lowest tops. DFT tried 3 of the lowest paths, and a lower one may exist. Moves between sites and conformers are taken to be faster than the step. One calculator jumped between all these structures, which is the likely cause of any warning on its trajectory's energy.", "known_errors": ["Against 15 barriers of small molecules on Ru, Rh, Ir and NiAl, derived from measurements (three are those of functionals that match molecular beams, one of them RPBE), the mean absolute error was 0.41 eV (46% of the mean size) in rev-vdW-DF2, 0.50 (55%) in r²SCAN+rVV10, 0.35 (39%) in optB88-vdW and 0.16 (18%) in RPBE. On average rev-vdW-DF2 put the 7 from the gas 0.56 eV (77%) too low, the 5 splittings on the surface 0.29 eV (31%) too low and the 3 recombinations 0.28 eV (22%) too high. In rev-vdW-DF2, 29 differences between them of over 0.2 eV (0.87 on average) were 58% off, and 86% had the right sign. So rev-vdW-DF2 missed our pass mark (0.2 eV and 25%, with differences under 50% off and 85% right in sign). RPBE met it. Trends between faces are barely tested. No measured case had a halogen, a precursor or a large ligand, or was on Mo or a silicide.", "In all 26 whole reactions that were checked against tabulated enthalpies (of metal halides, carbonyls and RuO₄), all four methods put the way from the gaseous precursor to the film too far uphill, by a mean 1.6 to 1.9 eV a molecule (47% to 57% of the mean size). Their spread doesn't show this error, and how it's shared among the steps is unknown.", "A random 162 steps were searched again on PET-MAD alone, about three times as hard and from another seed. In rev-vdW-DF2 its top was over 0.1 eV lower (about 14% of a typical barrier) in 24, and that much higher in 11. Only 10 of the lower ones were converged saddles that lead to the products, and those were at most 0.5 eV lower.", "As a test of the program alone, VASP made r²SCAN+rVV10 single points on the same structures for 1099 steps of smaller fragments without spin. Its barriers differed from our DFT code's by a mean 0.004 eV (0.6% of their mean size), and by at most 0.03."], "outcome": "The top is a saddle that was converged on DFT's forces, with a negative curvature along its mode. DFT relaxations from its two sides gave the structures before and after it. Those could stop at 0.05 eV/Å, so either may be a shelf and no true minimum.", "top_above_the_reactants_eV": {"rev-vdW-DF2": 0.46, "r²SCAN+rVV10": 0.55, "optB88-vdW": 0.44, "RPBE": 0.47, "range": "0.11 eV, 23% of their mean size (0.11 eV without RPBE)"}, "top_above_the_free_molecule_eV": {"rev-vdW-DF2": -1.15, "r²SCAN+rVV10": -1.28, "optB88-vdW": -1.21, "RPBE": -0.3, "range": "0.98 eV, 99% of their mean size (0.13 eV without RPBE)", "signs": "agree"}, "reaction_energy_eV": {"rev-vdW-DF2": 0.17, "r²SCAN+rVV10": 0.27, "optB88-vdW": 0.15, "RPBE": 0.18, "range": "0.12 eV, 62% of their mean size (0.12 eV without RPBE)", "signs": "agree"}, "rates": {"about": "By transition-state theory, at kT/h over the highest in free energy of the top and the two sides, with no tunnelling, diffusion or count of equivalent paths. Where two fragments meet, a constant is per site, and is to be multiplied by both coverages. The adsorbate's atoms vibrate harmonically on a rigid slab, with imaginary modes and those under 50 cm⁻¹ raised to that, which understates the entropy of what is loosely bound.", "°C": [200, 300, 400], "forward": {"rev-vdW-DF2_zero_point_change_to_the_top_eV": -0.02, "rev-vdW-DF2_prefactor_over_the_top_at_300_°C_per_s": "1.4e+13", "log10_rate_constant_per_s": {"rev-vdW-DF2": [8.4, 9.2, 9.8], "r²SCAN+rVV10": [7.5, 8.5, 9.2], "optB88-vdW": [8.6, 9.4, 10.0], "RPBE": [8.3, 9.2, 9.8], "range": [1.1, 0.9, 0.8], "range_without_RPBE": [1.1, 0.9, 0.8]}}, "backward": {"rev-vdW-DF2_zero_point_change_to_the_top_eV": 0.0, "rev-vdW-DF2_prefactor_over_the_top_at_300_°C_per_s": "5.0e+12", "log10_rate_constant_per_s": {"rev-vdW-DF2": [9.5, 10.1, 10.5], "r²SCAN+rVV10": [9.8, 10.3, 10.7], "optB88-vdW": [9.6, 10.1, 10.5], "RPBE": [9.6, 10.2, 10.6], "range": [0.3, 0.2, 0.2], "range_without_RPBE": [0.3, 0.2, 0.2]}}, "from_the_gas": {"about": "Of an ideal gas that is trapped at every collision, and then either leaves or takes this step, on 15 sites a nm².", "collisions_per_site_and_s_at_10_Pa": [8400.0, 7600.0, 7000.0], "log10_chance_per_collision": {"rev-vdW-DF2": [0.0, 0.0, 0.0], "r²SCAN+rVV10": [0.0, 0.0, 0.0], "optB88-vdW": [0.0, 0.0, 0.0], "RPBE": [-2.2, -2.6, -2.9], "range": [2.2, 2.6, 2.9], "range_without_RPBE": [0.0, 0.0, 0.0]}}}, "in_rev-vdW-DF2": {"apart": {"Al(CH3)2Cl*": "Al to 2 Al and 1 Cu; C to 1 Al; Cl to 1 Al", "Al(CH3)2*": "Al to 3 Al and 2 Cu; C to 1 Al", "Cl*": "Cl to 1 Al"}, "along_the_path": {"before": {"eV_against_the_top_on_the_structures_mesh": -0.35, "parting_Al1–Cl10_Å": 2.37, "bonded": "Al to 2 Al and 1 Cu; C to 1 Al; Cl to 1 Al"}, "top": {"eV_against_the_top_on_the_structures_mesh": 0.0, "parting_Al1–Cl10_Å": 3.79, "bonded": "Al to 2 Al and 1 Cu; C to 1 Al; Cl to 1 Al"}, "after": {"eV_against_the_top_on_the_structures_mesh": -0.27, "parting_Al1–Cl10_Å": 5.11, "bonded": "Al to 3 Al and 2 Cu; C to 1 Al; Cl to 1 Al"}}, "at_the_top": {"bonds_to_the_slab_Å": {"Al1–Cu(s)": [2.33], "Al1–Al(s)": [2.65, 3.1], "C6–Al(s)": [2.32], "Cl10–Al(s)": [2.19]}, "own_bonds_Å": {"Al1–C2": 1.96, "Al1–C6": 2.08}, "bader_charge_e": -0.45, "bader_charges_e": {"Al1": 1.93, "C2": -0.72, "C6": -0.9, "Cl10": -0.85}, "work_function_eV": {"clean": 4.09, "with_it": 4.22}, "d_band_centre_of_the_bonded_atoms_when_clean_eV": -3.45, "largest_move_of_a_slab_atom_Å": 0.32, "wavenumbers_cm-1": "33i 52 56 62 81 97 134 158 190 202 273 281 460 537 602 622 634 686 1169 1207 1364 1380 1391 1401 2890 2930 2942 2987 3001 3022", "structure_Å": "Al1 0.00 0.00 1.91; C2 0.76 -0.90 3.49; H3 0.80 -0.18 4.33; H4 1.78 -1.25 3.30; H5 0.14 -1.76 3.80; C6 -2.04 0.16 2.30; H7 -3.01 0.46 1.87; H8 -1.90 0.88 3.13; H9 -2.22 -0.84 2.72; Cl10 0.12 3.75 2.39; Al(s) 1.81 -1.31 -0.22; Al(s) -1.76 0.72 0.06; Cu(s) 0.75 0.92 -0.09; Al(s) -0.26 3.17 0.31"}}, "run_times": ["a search for a fragment's poses with the learned potential PET-MAD (125 atoms): 1,833 s on 16 vCPUs (Intel Xeon).", "a search for a step's saddles with the learned potential PET-MAD (125 atoms): 1,711 s on 16 vCPUs (AMD EPYC).", "rev-vdW-DF2 search for a saddle and its ends in our DFT code, with the learned potential PET-MAD choosing the steps, 2 runs (125 atoms): 130 to 1,242 s each on 16 vCPUs (AMD EPYC).", "rev-vdW-DF2 relaxation of a slab in our DFT code (115 atoms): 109 s on 16 vCPUs (Intel Xeon).", "rev-vdW-DF2 single point on a slab in our DFT code, with a search for lower electronic states, 3 runs (115 to 125 atoms): 36 to 761 s each on 16 vCPUs (AMD EPYC, Intel Xeon).", "r²SCAN+rVV10 single point on a slab in our DFT code, with a search for lower electronic states, 2 runs (115 to 125 atoms): 210 to 228 s each on 16 vCPUs (AMD EPYC).", "optB88-vdW single point on a slab in our DFT code, with a search for lower electronic states, 2 runs (115 to 125 atoms): 97 to 135 s each on 16 vCPUs (Intel Xeon).", "RPBE single point on a slab in our DFT code, with a search for lower electronic states, 2 runs (115 to 125 atoms): 73 to 85 s each on 16 vCPUs (AMD EPYC, Intel Xeon).", "searches for saddles and their ends with a learned potential, and not DFT (125 atoms): 28 s on one shared H100.", "rev-vdW-DF2 force constants of an adsorbate by finite differences in our DFT code, 2 runs (125 atoms): 644 to 1,021 s each on 16 vCPUs (AMD EPYC, Intel Xeon)."]}